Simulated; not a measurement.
{"film": "amorphous Ga–Zn oxide (Ga:Zn = 5:1)", "defect": "a doubly ionised oxygen vacancy", "series": "Oxygen vacancies in whole cells of amorphous In–Ga–Zn oxides, from film to film", "method": "Plane-wave PAW DFT in our DFT code, at the one k-point (¼, ¼, ¼) and at the film's own fixed lattice. r²SCAN found the structures, with the middle of a smooth cutoff at 330 eV in the searches and then at 540 eV. HSE06, DD-PBE0 and HISS are single points at those structures, at 510 eV. DD-PBE0 has 1/ε∞ = 0.309 of exact exchange, by the film's calculated ε∞, and HISS is a double range-separated hybrid. An even number of electrons was relaxed without spin, and then tested for a lower magnetic state in r²SCAN, but not in the hybrids. \"HSE06, relaxed\" has each structure converged again in HSE06. The search alone was at the k-point (½, ½, ½). A site is named by the metals about its O in the perfect film. A vacancy's site is the O's place that is left over when all O are matched to those by the least movement. The vacancy was relaxed at every O, and again with each near O halfway into it. Further starts came from a learned potential, which relaxed nine hard shakes at every O, and annealed the 16 lowest sites for 16 ps at up to 900 K. The neutral vacancy was relaxed at every O and about the lowest ionised forms, with metals drawn together, but had no anneal of its own, which may raise the level. A neutral form counts only if it keeps its electrons, though one that gives them to the conduction band may lie lower. A minimum or a hop wasn't kept if its atoms that move over 0.5 Å (16 or more, for a neutral form) form a chain across the cell, and so join their own images. A glass can relax for good when it's disturbed. So at low or limiting minima the defect was undone and the film relaxed, and any gain of over 0.05 eV was added back there, and at each minimum that is nearer to that film than to the first. That test can miss a gain, so a low site may still owe some of its depth to one. It can also find a gain that a form hadn't taken, which puts that form too high. A vacancy's O was put back in its own place and in other holes, 24 of them for the lowest sites. A minimum's chain across the cell was counted from the first film. But once the search had ended, up to two refused minima of charge +2 were tested further, if they lay over 0.05 eV under the lowest and had no chain as counted from a film that had relaxed for good. Each was kept if it stayed that low after more tests for a gain, and also after allowing for its change against plain vacancies in a cell four times as large. A gain that those tests found was also added back at any kept minimum that is nearer to its film than to every earlier one. The table's energies are r²SCAN single points at 540 eV on the search's structures. An O's lowest minimum may also be one that the search for hops came upon, and the low sites were searched hardest. The cell's lowest were relaxed again at 540 eV. A linear fit of ours, of the hybrids' energies to interatomic distances, then picked any further minima of charge +2 that a hybrid might put under the lowest, and up to three of those were converged too. One was passed over if it lay in another relaxed film, or if its own or a neighbour's undoing showed a gain in r²SCAN, or by that fit one of over half its depth in a hybrid. No value is the fit's. A formation energy has the Fermi level at the same method's conduction edge, with the atoms at rest, counts O from ½O₂ and H from ½H₂, and has Kumagai and Oba's correction for a charge's images, as the mean over the cell's converged structures at that charge. The level is the Fermi level at which the lowest forms that were found at the two charges tie, wherever they lie in the cell. It's counted from that edge, so one in the gap is negative. Lengths, charges and harmonic wavenumbers are r²SCAN's. In, Ga and Zn count as bonded to O within 2.65, 2.35 and 2.5 Å, and to H within 2.45, 2.2 and 2.25. A bond to O is broken or made if it passes that by 0.15 Å on both sides.", "film's_making": "The film is modelled by 8 cubic, periodic and stoichiometric cells of 174 atoms, with no surface and no hydrogen of their own. A learned potential cooled each from a melt, at 10 K/ps from 1,900 to 700 K, at no pressure. r²SCAN relaxed the cells to zero pressure, though a cube keeps a shear stress of about 1 GPa, and aged them: it put a vacancy (neutral, and +2) or a proton at each O, or a hydride beside each metal atom, relaxed, undid that and relaxed again, and kept any form that was over 0.04 eV lower with no O–O or metal–metal bond. A wider search can still find lower ones. A sputtered or ALD film isn't made so, and its structure may differ.", "known_errors": "In six cells of different compositions, r²SCAN's search for the ionised vacancy went on with more starts at every O, about 65% more hops and a longer anneal at 1,000 K, which lowered the lowest site in two, by 0.05 and 0.15 eV (2 and 10% of the long-range barrier). None of those cells was of lowered density. A minimum that is nearer to several relaxed films than to the first takes the greatest of their gains, which may be too much. At the search's own sites every method takes r²SCAN's gain, which the lowest has in about a third of the cells. Some of a site's depth in a hybrid may be a gain of the film's that r²SCAN lacks. The remaining tests were of defects at single sites in such films. Forms in five compositions were relaxed again in cells eight times as large, in r²SCAN at the lower cutoff and with no new search. Some bare vacancies then gave their electrons to the band, and fell by 0.4 to 1.5 eV (30% of r²SCAN's gap or more), so the small cell can hold forms that a film wouldn't. They were all three neutral ones whose filled level lay within 0.3 eV of the conduction edge, three of 13 from there to 0.7, and seven of nine at +1 within 0.6, but none of 13 deeper forms. With electrons kept at the defect, 39 levels moved by 0.05 eV (root mean square; 4% of that gap), and 81 formation energies by 0.06, but 20 others, in which more than five atoms move over 0.5 Å, by 0.18 (15%). At the same structures, 16 r²SCAN levels differed in VASP by 0.04 eV, and 40 formation energies by 0.07 (root mean squares; 3 and 5% of the gap). From each method's conduction edge, 29 levels lay on average 0.57 eV higher in r²SCAN than in the RPA with G₀W₀'s edge, and 0.40 higher in HSE06 (19 and 14% of G₀W₀'s gap). DD-PBE0's and HISS's differed from the RPA's by 2 and 5% of it (root mean squares), though their gaps are 17% wider.", "lab_check": "We found no measured thermodynamic level or formation energy of this defect in an amorphous film, so those and their trends with composition are unchecked. In crystalline ZnO, each method makes the vacancy deep, with no stable +1 charge, as is observed. Its filled level's depth there was 32% (1.0 eV) less than its absorption peak's energy in HSE06, which misses our bar of 0.8 eV, and 9 to 11% less in DD-PBE0 and HISS. With no bar set, 53 neutral vacancies' filled levels in amorphous InGaZnO₄ were compared with the mean optical depths of states in two sorts of transistor, which were put down to vacancies only by comparison with DFT. On average HSE06's were 17 and 31% too shallow, DD-PBE0's 36 and 13% too deep, and HISS's within 15%. HSE06's gap of amorphous InGaZnO₄ is 21% under measured ones, and DD-PBE0's and HISS's are 8 to 9% over.", "cell": {"name": "cell 4", "atoms": "Ga60 Zn12 O102", "side_Å": 12.78, "film's_density_g/cm³": 5.2, "defects_per_cm³": "5e+20"}, "table_in_r²SCAN": {"columns": "the O that was taken out and its metals; after a plain relaxation, the O whose place is vacant, the furthest move of an atom in Å and the energy; and the energy of the lowest minimum that was found with the first O's place vacant. Energies are in eV, over the table's lowest.", "rows": ["72 Ga3 72 1.2 0.82 0.82", "73 Ga3 73 1.0 2.69 2.26", "74 Ga2Zn 74 1.0 1.27 1.13", "75 Ga3 75 0.8 1.44 1.44", "76 Ga3 76 0.7 0.90 0.70", "77 Ga3 139 1.8 0.86 1.47", "78 Ga4 78 1.5 1.64 1.64", "79 Ga2Zn 79 1.1 2.16 1.70", "80 Ga3Zn 83 2.1 1.12 1.61", "81 Ga3Zn 108 1.8 1.17 0.74", "82 Ga3 82 1.0 0.40 0.20", "83 Ga2Zn 83 0.5 1.12 0.42", "84 Ga3 84 1.1 0.66 0.28", "85 Ga3Zn 85 0.7 1.30 1.18", "86 Ga2Zn2 86 1.2 1.26 1.26", "87 Ga3 87 1.0 2.46 2.05", "88 Ga3 98 2.3 1.04 0.30", "89 Ga2Zn 89 1.6 1.89 1.51", "90 Ga3 90 1.2 0.99 0.54", "91 Ga3 91 1.5 1.80 1.70", "92 Ga3 92 1.1 1.42 0.71", "93 Ga2Zn 93 0.9 1.14 1.05", "94 Ga3 94 0.7 1.70 1.70", "95 Ga3 95 1.1 0.77 0.37", "96 Ga3 96 0.9 1.93 1.64", "97 Ga2Zn 97 1.6 0.83 0.54", "98 Ga3 98 0.7 1.14 0.28", "99 Ga3 99 0.6 2.91 2.22", "100 Ga3 100 1.3 1.63 1.63", "101 Ga3 101 1.1 2.09 1.44", "102 Ga2Zn 102 1.1 2.39 1.73", "103 Ga2Zn 103 0.6 3.80 3.55", "104 Ga3 134 1.7 1.25 none", "105 Ga2Zn 105 1.0 2.30 1.85", "106 GaZn2 106 0.9 0.84 0.36", "107 GaZn2 107 0.7 1.91 1.91", "108 Ga3Zn 108 0.8 1.28 0.89", "109 Ga3 109 1.1 0.61 0.61", "110 Ga2Zn 110 1.2 1.66 1.49", "111 Ga2Zn 111 0.9 1.93 1.93", "112 Ga4 112 1.3 3.08 1.86", "113 Ga2Zn 113 1.2 1.61 1.25", "114 Ga3Zn 114 0.4 1.79 1.31", "115 Ga2Zn 78 1.6 1.64 1.46", "116 Ga2Zn 116 0.7 3.28 3.02", "117 Ga3 117 1.3 2.14 2.14", "118 Ga3 118 0.6 1.60 1.53", "119 Ga2Zn 119 1.2 2.26 2.05", "120 Ga3 120 1.5 2.12 1.84", "121 Ga3 161 2.5 1.15 0.58", "122 Ga2Zn 122 1.0 2.72 2.65", "123 Ga2Zn 123 0.8 1.93 1.81", "124 Ga2Zn 124 1.2 1.18 1.18", "125 Ga3 125 1.5 0.49 0.34", "126 Ga2Zn2 126 0.9 1.82 1.79", "127 Ga2Zn 127 1.2 2.29 2.29", "128 Ga2Zn 161 1.4 1.03 0.25", "129 Ga2Zn 129 1.3 3.23 3.23", "130 Ga3 130 1.0 1.28 1.28", "131 Ga3 118 2.5 1.53 2.94", "132 Ga3Zn 132 1.1 1.30 1.25", "133 Ga3 133 0.8 3.02 3.02", "134 Ga2 134 0.7 0.17 0.17", "135 Ga3 135 1.0 2.19 2.14", "136 Ga4 136 0.5 1.72 1.72", "137 Ga3 137 1.2 1.34 0.90", "138 Ga2Zn 138 1.6 0.44 0.08", "139 Ga3 139 0.7 0.93 0.86", "140 Ga2Zn 140 1.1 1.18 1.11", "141 Ga3 141 1.0 1.32 0.21", "142 Ga3 142 1.2 1.33 0.47", "143 Ga2Zn 143 1.1 1.11 1.11", "144 Ga3 144 0.6 1.19 0.96", "145 Ga2Zn2 145 0.6 1.92 1.69", "146 Ga3 146 1.0 1.27 1.09", "147 Ga3 121 1.6 1.07 1.19", "148 Ga3 148 0.9 1.70 1.70", "149 Ga2Zn 149 0.8 2.26 1.88", "150 Ga3Zn 150 0.4 2.04 1.94", "151 Ga3 151 0.8 0.76 0.00", "152 Ga2Zn2 152 1.0 1.89 1.89", "153 Ga3 153 1.3 2.64 2.64", "154 Ga2Zn 154 1.2 1.54 1.06", "155 Ga3 82 2.8 0.26 none", "156 Ga3 156 0.7 3.14 2.61", "157 Ga2Zn 157 1.2 1.20 1.16", "158 Ga3 158 1.2 1.55 1.49", "159 Ga2Zn 95 1.8 0.77 0.87", "160 Ga3 160 1.1 1.48 1.24", "161 Ga3 161 1.4 1.03 0.50", "162 Ga2Zn 162 1.1 1.27 1.23", "163 Ga3 163 0.9 1.77 1.69", "164 Ga3 164 0.9 1.46 1.46", "166 Ga2Zn 166 0.7 2.48 2.48", "167 Ga3 167 0.8 1.90 1.37", "168 Ga3 168 1.0 2.34 2.34", "169 Ga3 169 1.3 0.67 0.34", "170 Ga3Zn 170 0.7 2.42 2.42", "171 Ga3 171 0.8 1.82 1.82", "172 Ga3 83 2.1 1.19 0.58", "173 Ga3 139 2.7 0.93 none"], "after_a_plain_relaxation": {"mean_eV": 1.59, "standard_deviation_eV": 0.71, "mean_by_metals_eV": {"Ga3": "1.48 at 53 sites", "Ga3Zn": "1.55 at 8 sites", "Ga2Zn2": "1.72 at 4 sites", "Ga2Zn": "1.80 at 30 sites", "Ga4": "2.15 at 3 sites"}}}, "O_whose_plain_relaxation_failed_or_spanned_the_cell": {"Ga3": 1}, "cell's_gap_eV": {"r²SCAN": 2.16, "HSE06": 3.33, "DD-PBE0": 4.65, "HISS": 4.38, "HSE06, relaxed": 3.34}, "lowest_at_charge_+2": [{"site": "O 151 (Ga3)", "its_metals_in_the_perfect_film_(and_how_many_O_each_has)": "Ga at 1.86 Å (5 O), Ga at 1.91 Å (5 O), Ga at 1.97 Å (5 O)", "film's_change": {"furthest_move": "Ga by 1.76 Å", "move_over_0.5_Å": "8 Ga, 12 O and 2 Zn", "bonds_broken": "9 Ga–O and 1 Zn–O", "bonds_made": "11 Ga–O and 4 Zn–O"}, "atoms_within_3.5_Å_xyz": "O -0.04 -1.31 1.50; Ga -1.48 1.09 -0.79; O -1.74 0.82 0.97; Ga 0.32 0.49 2.13; O -1.40 -0.40 -1.81; O -0.01 1.98 -1.43; Ga 1.44 0.97 -1.99; O 2.46 1.57 -0.50; O 0.46 2.36 1.84; O 2.16 -0.78 -1.98; O 2.16 0.20 2.19; Ga -1.83 -1.40 2.19; Zn -2.28 -2.03 -1.23; Ga 1.03 -2.82 1.67", "notes": ["The site and the change that are given are counted from the first film, by which this form spans the cell. It lies nearer to a film that has itself relaxed, in which it's the vacancy of an O on Ga3, 0.2 Å from that site, and moves 3 atoms by over 0.5 Å. It was kept after the search had ended, so no hop from it or neutral form about it was tried, and the barrier and D take the search's way across, which wasn't sought in its own film.", "In r²SCAN at the search's settings it lies 0.17 eV (11% of the long-range barrier) under the lowest site that the search kept. Relaxed again in a cell four times as large, where its form may change, it falls by 0.25 eV (16%) against plain vacancies, which isn't included.", "Its own film has gained 0.40 eV in the search's r²SCAN, and at the higher cutoffs 0.41 eV in r²SCAN, 0.38 eV in HSE06, 0.39 eV in DD-PBE0 and 0.32 eV in HISS. Each method had its own gain added back, with HSE06's for relaxed HSE06. A further 0.11 eV was added in every method, for a lower film that its own or another minimum's test found. For D that gain is a free energy, with both films' vibrations, and is never under zero. The search's own sites lack those corrections, so their shares of the time don't quite compare, and for D at the edge the neutral form has the vibrations of the lowest of them."]}, {"site": "O 138 (Ga2Zn)", "its_metals_in_the_perfect_film_(and_how_many_O_each_has)": "Ga at 1.84 Å (4 O), Ga at 1.93 Å (5 O), Zn at 1.97 Å (4 O)", "film's_change": {"furthest_move": "Zn by 1.86 Å", "move_over_0.5_Å": "3 Zn, 10 Ga and 17 O", "bonds_broken": "10 Ga–O and 5 Zn–O", "bonds_made": "8 Ga–O and 5 Zn–O"}, "atoms_within_3.5_Å_xyz": "Zn 1.50 0.55 0.52; O -1.91 -0.11 -0.72; O 1.57 -1.33 0.10; Ga 0.03 -2.24 -0.04; Ga -2.10 -0.25 1.08; O 0.58 1.20 2.06; O -1.08 -1.71 1.43; O -0.38 -2.29 -1.82; O -0.12 3.03 0.14; Ga -0.71 2.48 1.83; O -2.17 1.41 1.88; O 2.76 1.51 -0.56; Ga -1.81 -1.13 -2.45; O -0.43 -0.22 -3.25", "formation_energy_eV": {"r²SCAN": 3.49}, "notes": ["The site and the change that are given are counted from the first film, by which this form spans the cell. It lies nearer to a film that has itself relaxed, in which it's the vacancy of an O on Ga4, 2.9 Å from that site, and moves 2 atoms by over 0.5 Å. It was kept after the search had ended, so no hop from it or neutral form about it was tried, and the barrier and D take the search's way across, which wasn't sought in its own film.", "In r²SCAN at the search's settings it lies 0.09 eV (6% of the long-range barrier) under the lowest site that the search kept. Relaxed again in a cell four times as large, where its form may change, it rises by 0.01 eV (0%) against plain vacancies, which isn't included.", "Its own film has gained 0.26 eV in the search's r²SCAN, and at the higher cutoffs 0.26 eV in r²SCAN, 0.27 eV in HSE06, 0.28 eV in DD-PBE0 and 0.39 eV in HISS. Each method had its own gain added back, with HSE06's for relaxed HSE06. A further 0.23 eV was added in every method, for a lower film that its own or another minimum's test found. For D that gain is a free energy, with both films' vibrations, and is never under zero. The search's own sites lack those corrections, so their shares of the time don't quite compare, and for D at the edge the neutral form has the vibrations of the lowest of them."]}], "lowest_at_charge_0,_from_222_starts": [{"site": "O 134 (Ga2)", "trapped_electrons": {"of_the_highest_filled_level": "Ga with 3 O has 23% (and gains 0.66 e), Ga with 4 O has 19% (and gains 0.55 e)", "closest_of_those_metals": "Ga–Ga at 2.43 Å, against 3.20 in the perfect film"}, "film's_change": {"furthest_move": "Ga by 0.42 Å"}, "atoms_within_3.5_Å_xyz": "Ga 1.36 -0.22 0.39; Ga -0.25 -0.21 -1.43; O -2.13 -0.67 -1.10; O 0.81 -0.68 2.26; O 1.49 1.68 1.13; O -0.05 1.44 -2.44; O 2.11 -2.06 0.21; O -2.40 -0.55 1.88; Ga -0.91 -1.30 2.72; O 0.04 -1.49 -2.78; O 3.10 0.40 -0.52; Ga 0.09 2.85 1.49; O -0.50 3.19 -0.25; O -0.56 -2.85 1.49; Ga -3.27 -0.20 0.29", "formation_energy_eV": {"r²SCAN": 2.74, "HSE06": 2.55, "DD-PBE0": 2.64, "HISS": 2.85, "HSE06, relaxed": 2.55}}, {"site": "O 95 (Ga3)", "trapped_electrons": {"of_the_highest_filled_level": "Ga with 3 O has 23% (and gains 0.71 e), Ga with 3 O has 17% (and gains 0.49 e)", "closest_of_those_metals": "Ga–Ga at 2.45 Å, against 2.91 in the perfect film"}, "film's_change": {"furthest_move": "Ga by 0.85 Å", "move_over_0.5_Å": "2 Ga and 4 O", "bonds_made": "5 Ga–O and 2 Zn–O"}, "atoms_within_3.5_Å_xyz": "Ga 0.00 1.59 -0.10; Ga 1.04 0.09 1.54; O -0.79 -1.88 -0.85; O 0.65 -1.61 2.06; O 1.75 1.96 -0.80; Ga 0.25 -1.19 -2.53; O 2.00 -0.75 -1.92; O 2.79 -0.19 0.89; O -0.50 2.25 -1.82; O -1.80 -0.66 2.46; Ga 2.99 0.52 -0.79; O -1.00 2.86 1.04; Ga -0.27 -3.32 0.16; Ga -2.52 -1.53 -1.56; O -1.53 -0.71 -2.91", "formation_energy_eV": {"r²SCAN": 2.88, "HSE06": 2.75, "DD-PBE0": 2.89, "HISS": 3.28, "HSE06, relaxed": 2.75}}], "level_(+2/0)_from_the_conduction_edge_eV": {"r²SCAN": -0.34, "HSE06": -0.58, "DD-PBE0": -1.07, "HISS": -0.84, "HSE06, relaxed": -0.59}, "methods_agree_on_its_sign": true, "notes": ["The defect was undone at 75 minima of charge +2, and gains of up to 0.51 eV were added back at 52 of all 676."], "run_times": ["rough r²SCAN relaxations of a search, in our DFT code, 13 runs (173 atoms): 328 to 632 s each on 8 vCPUs (AMD EPYC).", "rough r²SCAN relaxations of a search, in our DFT code, 117 runs (173 to 174 atoms): 8 to 56 s each on one H200.", "relaxations with a learned potential, and not DFT, 2 runs (173 atoms): 107 to 109 s each on one shared H100.", "anneals by molecular dynamics, and relaxations with a learned potential, and not DFT, 2 runs (173 atoms): 340 s each on one shared H100.", "r²SCAN single points at the search's sites, with the search for lower states, in our DFT code, 7 runs (173 atoms): 63 to 109 s each on one H200.", "r²SCAN single points at the search's sites, with the search for lower states, in our DFT code (173 atoms): 13 s on one H100.", "r²SCAN relaxation and single point, in our DFT code, 10 runs (173 to 174 atoms): 11 to 12 s each on one H200.", "single points in HSE06, DD-PBE0, HISS, with the search for lower states, in our DFT code, 14 runs (173 to 174 atoms): 35 to 40 s each on one H200.", "HSE06 relaxation and single point, in our DFT code, 10 runs (173 to 174 atoms): 18 to 25 s each on one H200.", "single points in r²SCAN, HSE06, DD-PBE0, HISS, with the search for lower states, in our DFT code (174 atoms): 113 s on one H200.", "single points in HSE06, with the search for lower states, in our DFT code (174 atoms): 34 s on one H200.", "the whole cell's rough r²SCAN force constants, by finite differences, in our DFT code, 11 runs (173 atoms): 106 to 145 s each on one H200.", "r²SCAN saddle search and single point, in our DFT code, 4 runs (173 atoms): 12 to 16 s each on one H200.", "HSE06 saddle search and single point, in our DFT code, 4 runs (173 atoms): 24 to 26 s each on one H200.", "the molecule O₂ in each method, in our DFT code (2 atoms): 44 s on one H200.", "r²SCAN relaxation and single point, in our DFT code, 4 runs (173 to 174 atoms): 151 to 263 s each on 8 vCPUs (AMD EPYC, Intel Xeon).", "single points in HSE06, DD-PBE0, HISS, with the search for lower states, in our DFT code, 9 runs (173 to 174 atoms): 38 to 49 s each on one H100.", "HSE06 relaxation and single point, in our DFT code, 2 runs (173 atoms): 21 to 25 s each on one H100.", "the whole cell's rough r²SCAN force constants, by finite differences, in our DFT code, 10 runs (173 to 174 atoms): 117 to 145 s each on one H100.", "r²SCAN saddle search and single point, in our DFT code, 5 runs (173 atoms): 206 to 248 s each on 8 vCPUs (AMD EPYC).", "HSE06 saddle search and single point, in our DFT code, 5 runs (173 atoms): 26 to 31 s each on one H100."]}